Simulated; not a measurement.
{"formula": "BaIr", "space_group": "P6_3/mmc", "property": "orbital make-up of the electronic states", "method": {"name": "r²SCAN, with Löwdin's projections of the states", "program": "our DFT code", "known_error": "In our tests on 61 crystals, our DFT code and VASP agreed within 0.05 eV on a centre and 1 point on a share nine times in ten, but another choice of orbitals often changes a share by 10 to 60% of itself, and typically moves a centre by 0.1 eV, or by 0.3 for an early metal's d and 0.7 for a metal's p."}, "notes": ["Our DFT code projects the states on free atoms' orbitals, made orthogonal by Löwdin's method, and our own script averages over energy, so counts and shares are approximate.", "A shell's centre is the mean energy of the middle 80% of its filled states, over all its element's atoms, and its marks are the means around their 10% and 90% points. Its count includes its share of the bonds, so a formally empty shell has one too.", "Energies are from the Fermi level, and states are counted down to −12 eV, or −17 for Ba 5p. A shell may have gaps between its marks, so its centre is a mean and needn't be a level. Weight in a distant band can pull a mark far out, and the centre too.", "Densities of states are of both spins, and are converged to about 5%, except beside narrow peaks and in dips. Those at the Fermi level are averaged over about 0.1 eV, so beside a steep edge they take in its tail.", "The rest of the states lies in shells that aren't named, such as most elements' outer s, or in no orbital, as between the atoms. Most metals' empty p shells aren't projected on, so their neighbours' counts and shares take in part of that weight.", "The empty d shell of Ba is projected on for the shares, and not for the counts.", "The d shell of Ba is wide enough to take in part of the neighbours' states, so its weight at the Fermi level can be too high.", "These states are calculated without spin–orbit coupling, which would split Ba 5p and Ir 5d."], "values": {"filled_shells": {"Ba 5p": {"electrons_per_atom": 6.0, "centre_eV": -13.51, "lower_mark_eV": -13.9, "upper_mark_eV": -13.1}, "Ir 5d": {"electrons_per_atom": 8.3, "centre_eV": -2.26, "lower_mark_eV": -4.3, "upper_mark_eV": -1.0}}, "states_at_the_fermi_level_per_eV_per_atom": 0.42, "mean_states_per_eV_per_atom_in_ranges_from_the_fermi_level": {"−1.5 to 0 eV": 1.04, "−0.3 to 0 eV": 0.53, "0 to 0.3 eV": 0.39, "0 to 1.5 eV": 0.56}, "shares_at_the_fermi_level_percent": {"Ir 5d": 46, "Ba 5d": 33, "the rest": 21}, "states_at_the_fermi_level_per_eV_per_atom_of_its_element": {"Ba 5d": 0.28, "Ir 5d": 0.38}}, "structure": {"cell": {"a": 5.371, "c": 4.854}, "sites": [["Ba", "2c", "1/3", "2/3", 0.25], ["Ir", "2a", 0, 0, 0]], "relaxed_in": "r²SCAN", "starting_structure": "a calculated one from the Alexandria database"}, "ground_state": {"method": "r²SCAN", "program": "our DFT code", "energy_above_hull_meV_per_atom": 7, "magnetic_order": "none"}, "notes_on_the_results": {"notes": ["Within 1.5 eV of the Fermi level the density of states, per eV and atom and averaged over about 0.1 eV, is highest (2.23) at the lower end of that range. Within 1.5 eV of the Fermi level it is lowest (0.30) at +0.70 eV."]}, "run_times": {"this_property": ["Our DFT code, r²SCAN single point with density of states, 2 runs (4 atoms, 8×8×8 k-mesh, 14×14×14 k-mesh for the density of states): 24 to 27 s each on 4 vCPUs (AMD EPYC).", "Of these, the runs added for the analysis of the shells (methods run: r²SCAN) used 96 vCPU-seconds.", "Of these, the runs added for the analysis of the Fermi level (methods run: r²SCAN) used 1.8 vCPU-minutes.", "A calculation may also rest on runs that weren't added for it."]}}